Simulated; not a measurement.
{"material": "bilayer Td-MoTe₂", "family": "van der Waals bilayers", "design": {"layer": "Td-MoTe2"}, "joint": "bilayer Td-MoTe₂", "method": "Two layers in vacuum, at 0 K, with their atoms and lattice relaxed in r²SCAN+rVV10 (PAW, 500 eV, and 700 eV for the lattice). They are also pressed up to 1.2 Å closer and relaxed again, and the lower minimum is kept. Stiffnesses are those between the layers' centres of mass, with each plane of atoms free to move as a whole, and that for shear is the mean of two directions. The parted layers keep the joint's lattice. Where a crystal has two unlike gaps that alternate, only one is calculated. Band gaps are found on a k-mesh, where any spin–orbit shift is r²SCAN's, and any shift to HSE06 is interpolated from a mesh that may be coarser. Energies and forces have no spin–orbit coupling or dipole correction. No other stacking, magnetic order or charge-density wave is sought.", "check_against_measurements": {"summary": "Against the shear modes of few-layer graphene, hBN and 18 stacks of chalcogenides, measured by Raman scattering or pump and probe, the mean shear stiffness was 38% off in a change between two of them, and it met the check's bar only without Bi₂Te₃ (Zhao et al., 2014), which had been set aside beforehand. It was too low in every case, and by 26 to 62% in the tellurides, among them MnBi₂Te₄ (Bartram et al., 2022), the only magnet or ternary, and one crystal's softer direction was threefold off (Froehlicher et al., 2017). Against breathing modes the normal stiffness was too low in 17 of 20 crystals, and most of its error is from Bi₂Te₃ and MnBi₂Te₄, whose measurements others contradict. The gap was 0.15 Å wider on average than 26 bulk crystals' (Crystallography Open Database), or 0.08 Å without the four whose outermost atoms are pnictogens. The work of separation missed its bar, and at 0.19 J/m² off in a change did no better than predicting none.", "properties": {"shear stiffness": {"bar": "met", "least_change_taken_as_resolved": "40%"}, "normal stiffness": {"bar": "missed, with an error in a change of 76% on all 20 crystals, against a bar of 28%, and 104% for predicting no change", "least_change_taken_as_resolved": "80%"}, "gap between the layers": {"bar": "missed, with an error in a change of 0.33 Å, against a bar of 0.15, and 0.64 for predicting no change", "least_change_taken_as_resolved": "0.35 Å"}}, "failed": {"work of separation": "an error in a change of 0.19 J/m², against a bar of 0.10 and 0.19 for predicting no change"}}, "start": "The layers began as those of WTe₂ lie, with their elements replaced. Their gap began at 2.88 Å. Once relaxed, they were pressed 1.2 Å closer and relaxed again, which led to the same energy, within 0.002 J/m².", "spins": "The calculation has no spin polarisation.", "k_mesh": [16, 9], "values": {"normal_stiffness_GPa_per_nm": 44.2, "breathing_mode_per_cm": 21.7, "breathing_mode_share_of_rigid_motion": 1.0, "shear_stiffness_GPa_per_nm": 15.6, "shear_modes_per_cm": [4.8, 17.5], "gap_between_outermost_nuclei_angstrom": 3.044, "nearest_atoms": "Te–Te", "nearest_distance_angstrom": 4.04, "work_of_separation_J_per_m2": 0.33, "rigid_pull_angstrom_and_J_per_m2": [[-0.363, 0.0405], [-0.183, 0.0091], [-0.003, 0.0], [0.177, 0.0065], [0.357, 0.0227], [0.537, 0.0446], [0.717, 0.0688], [0.897, 0.0936], [1.077, 0.1175]], "one_layer_as_it_lies_in_the_joint": {"method": "HSE06 plus r²SCAN's spin–orbit shift", "band_gap_eV": 0}, "bilayer": {"method": "HSE06 plus r²SCAN's spin–orbit shift", "band_gap_eV": 0}}, "structure_before_relaxing": {"lattice_angstrom": [[3.496, 0.0, 0.0], [0.0, 6.282, 0.0], [0.0, 0.0, 25.92]], "symbols": ["Te", "Mo", "Mo", "Te", "Te", "Te", "Te", "Mo", "Mo", "Te", "Te", "Te"], "positions_angstrom": [[1.748, 1.848, 7.979], [1.748, 5.657, 9.336], [0.0, 3.401, 9.546], [0.0, 5.027, 7.366], [0.0, 0.932, 10.894], [1.748, 4.046, 11.519], [0.0, 4.434, 15.014], [1.748, 2.881, 16.581], [0.0, 0.625, 16.371], [0.0, 2.236, 18.554], [1.748, 1.255, 14.401], [1.748, 5.35, 17.929]], "layer": [0, 0, 0, 0, 0, 0, 1, 1, 1, 1, 1, 1]}, "structure": {"lattice_angstrom": [[3.4707, 0.0, 0.0], [0.0, 6.3216, 0.0], [0.0, 0.0, 25.92]], "symbols": ["Te", "Mo", "Mo", "Te", "Te", "Te", "Te", "Mo", "Mo", "Te", "Te", "Te"], "positions_angstrom": [[1.735, 1.867, 7.908], [1.735, 5.717, 9.287], [0.0, 3.433, 9.482], [0.0, 5.075, 7.333], [0.0, 0.96, 10.844], [1.735, 4.08, 11.441], [0.0, 4.457, 15.078], [1.735, 2.888, 16.635], [0.0, 0.605, 16.444], [0.0, 2.25, 18.59], [1.735, 1.242, 14.484], [1.735, 5.358, 18.016]], "layer": [0, 0, 0, 0, 0, 0, 1, 1, 1, 1, 1, 1]}, "run_times": ["r²SCAN+rVV10 relaxation of the lattice in the DFT code, 2 runs (12 atoms): 309 to 555 s each on 16 vCPUs (Intel Xeon).", "r²SCAN+rVV10 relaxation (12 atoms): 35 s on 16 vCPUs (AMD EPYC).", "r²SCAN+rVV10 relaxation, 2 runs (6 atoms): 250 to 438 s each on 4 vCPUs (AMD EPYC).", "r²SCAN+rVV10 single points, 7 runs (12 atoms): 48 to 330 s each on 16 vCPUs (AMD EPYC, Intel Xeon).", "r²SCAN+rVV10 band edges, 4 runs (6 to 12 atoms): 10 to 32 s each on 16 vCPUs (AMD EPYC, Intel Xeon).", "r²SCAN spin–orbit band edges, 2 runs (6 to 12 atoms): 116 to 321 s each on 16 vCPUs (AMD EPYC, Intel Xeon).", "HSE06 band edges, 2 runs (6 to 12 atoms): 135 to 243 s each on 16 vCPUs (AMD EPYC)."]}